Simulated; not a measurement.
{"formula": "Sr7Cu44As23", "space_group": "Fm-3m", "property": "orbital make-up of the electronic states", "method": {"name": "r²SCAN, with Löwdin's projections of the states", "program": "our DFT code", "known_error": "In our tests on 61 crystals, our DFT code and VASP agreed within 0.05 eV on a centre and 1 point on a share nine times in ten, but another choice of orbitals often changes a share by 10 to 60% of itself, and typically moves a centre by 0.1 eV, or by 0.3 for an early metal's d and 0.7 for a metal's p."}, "notes": ["Our DFT code projects the states on free atoms' orbitals, made orthogonal by Löwdin's method, and our own script averages over energy, so counts and shares are approximate.", "A shell's centre is the mean energy of the middle 80% of its filled states, over all its element's atoms, and its marks are the means around their 10% and 90% points. Its count includes its share of the bonds, so a formally empty shell has one too.", "Energies are from the Fermi level, and states are counted down to −12 eV, or −17 for As 4s and As 4p. A shell may have gaps between its marks, so its centre is a mean and needn't be a level. Weight in a distant band can pull a mark far out, and the centre too.", "Densities of states are of both spins, and are converged to about 5%, except beside narrow peaks and in dips. Those at the Fermi level are averaged over about 0.1 eV, so beside a steep edge they take in its tail.", "The rest of the states lies in shells that aren't named, such as most elements' outer s, or in no orbital, as between the atoms. Most metals' empty p shells aren't projected on, so their neighbours' counts and shares take in part of that weight.", "The empty d shell of Sr is projected on for the shares, and not for the counts.", "The d shell of Sr is wide enough to take in part of the neighbours' states, so its weight at the Fermi level can be too high."], "values": {"filled_shells": {"Cu 3d": {"electrons_per_atom": 9.8, "centre_eV": -3.12, "lower_mark_eV": -4.5, "upper_mark_eV": -1.9}, "As 4s": {"electrons_per_atom": 1.7, "centre_eV": -11.6, "lower_mark_eV": -12.7, "upper_mark_eV": -5.0}, "As 4p": {"electrons_per_atom": 4.3, "centre_eV": -3.88, "lower_mark_eV": -6.4, "upper_mark_eV": -0.7}}, "states_at_the_fermi_level_per_eV_per_atom": 0.34, "mean_states_per_eV_per_atom_in_ranges_from_the_fermi_level": {"−1.5 to 0 eV": 0.47, "−0.3 to 0 eV": 0.44, "0 to 0.3 eV": 0.21, "0 to 1.5 eV": 0.15}, "shares_at_the_fermi_level_percent": {"As 4p": 54, "Cu 3d": 32, "Sr 4d": 4, "As 4s": 2, "the rest": 8}, "states_at_the_fermi_level_per_eV_per_atom_of_its_element": {"Sr 4d": 0.14, "Cu 3d": 0.18, "As 4s": 0.019, "As 4p": 0.59}}, "structure": {"cell": {"a": 16.662}, "sites": [["Sr", "4a", 0, 0, 0], ["Sr", "24e", 0.245, 0, 0], ["Cu", "32f", 0.4109, 0.4109, 0.4109], ["Cu", "48h", 0, 0.1819, 0.1819], ["Cu", "96k", 0.1373, 0.1373, 0.2546], ["As", "4b", 0.5, 0.5, 0.5], ["As", "8c", 0.25, 0.25, 0.25], ["As", "32f", 0.1113, 0.1113, 0.1113], ["As", "48i", 0.5, 0.1724, 0.1724]], "relaxed_in": "r²SCAN", "starting_structure": "a measured one from the Crystallography Open Database"}, "ground_state": {"method": "r²SCAN", "program": "our DFT code", "energy_above_hull_meV_per_atom": 7, "magnetic_order": "none"}, "notes_on_the_results": {"notes": ["Within 1.5 eV of the Fermi level the density of states, per eV and atom and averaged over about 0.1 eV, is highest (0.69) at −1.25 eV. Within 1.5 eV of the Fermi level it is lowest (0.049) at +1.10 eV."]}, "run_times": {"this_property": ["Our DFT code, r²SCAN single point with density of states, 2 runs (74 atoms, 4×4×4 k-mesh, 7×7×7 k-mesh for the density of states): 3.2 to 9.3 min each on 16 vCPUs.", "Of these, the runs added for the analysis of the shells (methods run: r²SCAN) used 51 vCPU-minutes.", "Of these, the runs added for the analysis of the Fermi level (methods run: r²SCAN) used 2.5 vCPU-hours.", "A calculation may also rest on runs that weren't added for it."]}}